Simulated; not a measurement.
{"material": "amorphous SiO₂/largely crystalline HfO₂ with an oxide layer of C, at 10.9×10¹⁴ cations/cm²", "family": "thinner and thicker dipole layers between amorphous silica and largely crystalline hafnia", "design": {"dopant": "C", "codopant": null, "share": 50, "cations": 12}, "added_cations_1e14_per_cm2": {"C": 10.88}, "method": "Learned potentials made this structure. NEP89 quenched the two films, and PET-MAD relaxed them, and then, with every mass set to 25 u, melted the middle of the stack at 5000 K, held it at 3200 K for 4.5 ps, cooled it to 1400 K in 9 ps and then to 100 K, and relaxed it. r²SCAN at 500 eV (PAW, Γ point, dipole correction) then relaxed it for up to 12 steps, towards 0.12 eV/Å. Atoms tagged 0 stayed where the potentials put them, and those tagged 2 moved as one body. The undoped stacks' and crystalline oxides' values were calculated beforehand in the DFT code, with the same PAW files. A threshold shift is the vacuum step of a blank, which is the same stack with a layer of HfO₂, less this stack's. In trials with C alone, at eight cations a cell, no chain of bonds joined the silica to the hafnia in 12 of 16 cells. The shift of such a cell is that of two separate faces with the oxide between them, and not of a bonded gate stack. About half of the carbon was free CO₂. The blank's layer has as many cations as this one. What HSE06 adds to the blank is taken from a blank with eight. No cell was tested for whether bonds still join the silica to the hafnia.", "check_against_measurements": "At this dose the method failed its check. With La, Al and Y, mean shifts from the blank were 0.37 V off, where predicting no shift gives 0.29, though the three came out in the measured order. From the stack with no layer, which wasn't the check's zero, they were 0.20 V off. The measured values were interpolated or scaled from other doses, and the other elements and quantities are unchecked at this one. No measured shift was compared for C.", "limits": "There is no silicon channel, gate metal or fixed charge, and the layer was put at the interface by hand. The potentials have no explicit long-range electrostatics. PET-MAD's energies favour large dipoles more than r²SCAN's do, so it probably exaggerates differences between layers. The slab's free faces can set its gap. The melt's height is fixed by an assumed volume for each oxide, which the added thickness mostly repeats.", "note": "This is one small glass. Its step scatters from glass to glass by 0.6 to 1.2 V, depending on the layer, so only the mean of many is a prediction. A state's shares are as the DFT code divides it among the atoms, and another division would give other shares.", "zero_of_the_shifts": "The blank only adds HfO₂ to HfO₂, which should shift nothing, yet its vacuum step lies 0.41 ± 0.05 V from that of the stack with no layer, for an unknown cause. So the zero of these shifts is unsure by about that much, and those from the blank were mostly more negative than the measured ones.", "r2SCAN": {"vacuum_step_hafnia_less_silica_eV": 0.404, "slab_gap_eV": 3.203, "highest_filled_state_shares": {"Si": 0.0, "O": 0.94, "Hf": 0.06, "C": 0.0}, "lowest_empty_state_shares": {"Si": 0.26, "O": 0.61, "Hf": 0.0, "C": 0.13}, "threshold_shift_V": -2.248, "largest_force_left_eV_per_angstrom": 0.737, "dopants": {"C": {"effective_coordination_number": 2.2, "oxygen_bond_angstrom": 1.19, "share_of_its_oxygens_on_Si": 0.07, "share_of_its_oxygens_on_Hf": 0.3}}, "Si_O_Si_bridges": 47, "oxygens_on_one_Si": 2, "O_O_bonds": 0}, "structure_from_the_learned_potentials": {"cell_angstrom": [10.5, 10.5, 32.0], "elements": "Si O O O O Si O Si O O O O O O O O Si O O O O Si Si O Si Si Si Si O O O O O O O O O Si O O O Si Si O O O Si O Si Si Si Si O O Si O O O O O O O Si Si O O Si Si O Si O O Hf O O O Hf O O Hf O Hf Hf Hf O O O Hf Hf Hf O O O O O O O O O O O Hf O Hf Hf O O O Hf Hf O Hf O Hf O O O O O Hf Hf O O O O O Hf O O O O Hf Hf O Hf O O O O O O O Hf Hf O O O O O O C O C C C O O O O O C O O C O O C O O O O C O C O C O O C C", "tags": "111110011001101000000000011101110111111111001001100110110110101100000001212111111121211212121212122122221121111111212222212221112212211122221222111111111111111111111111111111111111", "positions_angstrom": [[1.65, 9.35, 11.176], [6.139, 3.638, 10.831], [8.359, 10.197, 12.618], [2.432, 8.009, 10.764], [3.913, 0.251, 9.995], [8.188, 0.898, 6.686], [1.486, 5.811, 5.037], [3.308, 0.938, 11.309], [0.905, 6.306, 11.91], [5.612, 6.841, 7.034], [10.018, 4.666, 8.296], [8.562, 5.276, 10.68], [9.568, 5.077, 13.128], [2.063, 1.444, 7.657], [8.776, 9.146, 10.224], [3.98, 1.221, 5.708], [5.26, 0.381, 6.279], [0.76, 6.857, 7.352], [5.217, 0.581, 7.88], [10.128, 4.132, 5.79], [8.543, 2.496, 7.013], [6.962, 6.324, 7.832], [1.515, 7.2, 5.946], [6.756, 0.891, 5.874], [4.861, 9.972, 8.988], [2.207, 6.432, 10.945], [0.468, 2.319, 10.846], [8.418, 1.298, 12.602], [9.312, 0.175, 5.712], [2.046, 1.962, 11.107], [6.861, 5.732, 12.205], [3.426, 5.744, 11.8], [3.102, 7.544, 6.16], [0.245, 9.175, 11.958], [4.587, 1.64, 11.968], [2.636, 10.218, 12.15], [6.25, 9.441, 9.646], [0.578, 4.84, 12.497], [1.37, 10.188, 9.825], [0.1, 1.821, 9.336], [6.422, 5.647, 9.23], [5.605, 2.87, 12.167], [1.259, 4.335, 5.751], [4.125, 8.691, 8.295], [1.805, 5.753, 9.528], [7.865, 5.227, 6.967], [2.407, 1.551, 6.027], [8.748, 7.55, 12.372], [8.51, 5.96, 12.2], [0.943, 5.465, 8.174], [9.067, 4.085, 7.046], [7.718, 9.165, 8.995], [7.041, 2.112, 12.651], [0.387, 9.993, 7.576], [9.153, 8.988, 11.782], [3.202, 1.457, 18.027], [1.448, 0.438, 5.331], [9.71, 1.737, 11.78], [5.605, 3.82, 18.526], [7.754, 7.709, 8.265], [0.415, 3.871, 11.206], [8.077, 10.421, 8.031], [6.914, 5.064, 10.656], [3.471, 4.936, 13.257], [0.643, 8.482, 5.394], [5.111, 9.277, 5.955], [0.287, 9.986, 5.953], [4.492, 8.036, 6.838], [2.027, 2.975, 5.293], [0.948, 0.635, 8.578], [1.867, 4.512, 7.254], [10.034, 4.599, 16.519], [8.509, 9.685, 25.424], [3.292, 1.712, 14.913], [4.628, 9.678, 26.91], [4.094, 5.455, 16.866], [10.244, 1.055, 22.901], [1.083, 7.884, 21.246], [9.002, 0.915, 21.252], [4.679, 5.536, 19.022], [8.873, 7.886, 21.188], [4.822, 7.711, 22.914], [0.674, 0.924, 26.521], [2.468, 9.504, 21.338], [7.394, 0.936, 25.141], [6.462, 0.577, 21.943], [3.408, 6.111, 23.274], [5.925, 0.931, 26.535], [7.494, 6.312, 21.552], [3.266, 6.169, 25.43], [3.78, 9.646, 23.244], [1.819, 9.671, 26.949], [4.451, 7.652, 18.522], [4.628, 6.173, 26.912], [6.512, 8.274, 22.102], [1.82, 6.169, 26.949], [3.855, 4.913, 20.88], [7.073, 6.185, 26.963], [1.823, 2.67, 26.948], [8.779, 6.292, 23.27], [4.678, 4.429, 24.947], [0.676, 7.922, 26.526], [4.674, 0.926, 24.949], [0.675, 4.422, 26.525], [2.099, 6.15, 21.416], [3.535, 0.689, 21.17], [4.631, 2.681, 26.904], [6.328, 6.144, 19.93], [7.601, 2.494, 21.511], [10.236, 7.885, 22.783], [0.803, 6.182, 23.124], [4.625, 1.085, 22.705], [8.404, 4.431, 21.445], [10.167, 4.461, 22.675], [9.921, 0.936, 24.937], [3.511, 2.702, 23.329], [9.925, 7.93, 24.942], [4.678, 7.921, 24.952], [9.878, 9.685, 26.895], [5.925, 4.431, 26.537], [8.511, 6.185, 25.43], [10.351, 8.415, 15.952], [7.396, 7.933, 25.144], [7.074, 2.683, 26.957], [7.071, 9.683, 26.954], [8.813, 9.636, 23.282], [4.535, 4.389, 22.743], [5.836, 2.943, 22.322], [2.147, 0.922, 25.133], [9.88, 6.18, 26.903], [8.672, 2.585, 23.307], [8.509, 2.686, 25.426], [3.264, 9.672, 25.432], [3.651, 7.86, 21.387], [7.842, 9.674, 21.544], [0.921, 9.898, 22.7], [9.923, 4.433, 24.941], [2.152, 7.92, 25.14], [7.396, 4.438, 25.146], [2.148, 4.421, 25.135], [0.692, 2.704, 22.745], [9.882, 2.681, 26.897], [5.927, 7.929, 26.539], [3.264, 2.673, 25.427], [1.048, 0.399, 20.032], [1.174, 1.433, 14.016], [0.753, 4.81, 21.041], [6.884, 9.16, 19.458], [2.698, 6.618, 19.288], [5.378, 8.895, 12.817], [5.342, 8.899, 13.978], [1.877, 9.51, 16.228], [3.274, 7.784, 19.0], [2.234, 1.57, 14.477], [9.542, 1.795, 15.285], [2.73, 8.9, 19.234], [9.229, 10.384, 18.326], [4.718, 3.868, 13.086], [5.951, 5.894, 22.803], [5.25, 0.385, 17.898], [0.872, 1.419, 19.487], [7.146, 7.762, 17.634], [1.892, 4.344, 13.358], [3.295, 5.865, 15.96], [2.199, 6.367, 16.047], [8.233, 5.82, 15.717], [6.965, 8.416, 18.557], [3.836, 5.707, 14.625], [0.649, 2.417, 18.972], [8.884, 1.797, 14.305], [7.42, 3.076, 17.435], [0.886, 8.924, 16.096], [5.319, 8.921, 15.138], [6.754, 3.174, 18.449], [7.893, 0.046, 16.441], [8.55, 10.481, 17.392], [7.118, 2.595, 19.586], [10.138, 1.823, 16.252], [4.223, 0.914, 17.969], [9.129, 5.214, 16.133]]}, "structure_after_r2SCAN": {"cell_angstrom": [10.5, 10.5, 32.0], "elements": "Si O O O O Si O Si O O O O O O O O Si O O O O Si Si O Si Si Si Si O O O O O O O O O Si O O O Si Si O O O Si O Si Si Si Si O O Si O O O O O O O Si Si O O Si Si O Si O O Hf O O O Hf O O Hf O Hf Hf Hf O O O Hf Hf Hf O O O O O O O O O O O Hf O Hf Hf O O O Hf Hf O Hf O Hf O O O O O Hf Hf O O O O O Hf O O O O Hf Hf O Hf O O O O O O O Hf Hf O O O O O O C O C C C O O O O O C O O C O O C O O O O C O C O C O O C C", "tags": "111110011001101000000000011101110111111111001001100110110110101100000001212111111121211212121212122122221121111111212222212221112212211122221222111111111111111111111111111111111111", "positions_angstrom": [[1.625, 9.328, 11.171], [6.163, 3.568, 10.737], [8.343, 10.146, 12.61], [2.41, 7.992, 10.753], [3.85, 0.22, 9.949], [8.188, 0.898, 6.686], [1.486, 5.811, 5.037], [3.313, 0.891, 11.308], [0.938, 6.267, 11.899], [5.612, 6.841, 7.034], [10.018, 4.666, 8.296], [8.545, 5.223, 10.647], [9.577, 5.034, 13.075], [2.063, 1.444, 7.657], [8.781, 9.129, 10.217], [3.98, 1.221, 5.708], [5.26, 0.381, 6.279], [0.76, 6.857, 7.352], [5.217, 0.581, 7.88], [10.128, 4.132, 5.79], [8.543, 2.496, 7.013], [6.962, 6.324, 7.832], [1.515, 7.2, 5.946], [6.756, 0.891, 5.874], [4.861, 9.972, 8.988], [2.209, 6.414, 10.904], [0.472, 2.264, 10.897], [8.452, 1.247, 12.695], [9.312, 0.175, 5.712], [2.064, 1.941, 11.144], [6.828, 5.675, 12.149], [3.456, 5.644, 11.604], [3.102, 7.544, 6.16], [0.228, 9.134, 11.956], [4.667, 1.513, 11.883], [2.626, 10.18, 12.14], [6.252, 9.451, 9.642], [0.579, 4.789, 12.444], [1.348, 10.168, 9.82], [0.093, 1.789, 9.373], [6.411, 5.634, 9.206], [5.656, 2.765, 12.071], [1.259, 4.335, 5.751], [4.125, 8.691, 8.295], [1.786, 5.746, 9.504], [7.865, 5.227, 6.967], [2.407, 1.551, 6.027], [8.728, 7.488, 12.316], [8.479, 5.896, 12.176], [0.943, 5.465, 8.174], [9.067, 4.085, 7.046], [7.72, 9.165, 9.001], [7.09, 2.075, 12.554], [0.387, 9.993, 7.576], [9.133, 8.948, 11.781], [2.663, 0.464, 17.232], [1.448, 0.438, 5.331], [9.796, 1.674, 11.922], [5.348, 2.877, 17.856], [7.754, 7.709, 8.265], [0.376, 3.835, 11.144], [8.077, 10.421, 8.031], [6.9, 5.014, 10.615], [3.489, 4.82, 13.032], [0.643, 8.482, 5.394], [5.111, 9.277, 5.955], [0.287, 9.986, 5.953], [4.492, 8.036, 6.838], [2.027, 2.975, 5.293], [0.948, 0.635, 8.578], [1.867, 4.512, 7.254], [9.09, 4.265, 16.154], [8.285, 8.774, 24.619], [3.304, 1.513, 14.624], [4.404, 8.767, 26.105], [3.925, 4.632, 16.267], [9.978, 0.146, 22.095], [0.854, 6.998, 20.475], [8.761, 0.004, 20.406], [4.466, 4.652, 18.361], [8.646, 6.998, 20.388], [4.602, 6.795, 22.117], [0.45, 0.013, 25.716], [2.243, 8.595, 20.585], [7.17, 0.025, 24.336], [6.242, -0.305, 21.139], [3.187, 5.201, 22.48], [5.702, 0.02, 25.729], [7.288, 5.419, 20.761], [3.042, 5.258, 24.625], [3.552, 8.745, 22.424], [1.595, 8.76, 26.143], [4.232, 6.772, 17.816], [4.404, 5.262, 26.106], [6.281, 7.366, 21.288], [1.597, 5.258, 26.143], [3.605, 4.012, 20.129], [6.85, 5.274, 26.157], [1.6, 1.759, 26.142], [8.554, 5.38, 22.457], [4.454, 3.518, 24.141], [0.452, 7.011, 25.72], [4.45, 0.015, 24.144], [0.452, 3.51, 25.719], [1.859, 5.253, 20.663], [3.264, -0.191, 20.364], [4.407, 1.77, 26.098], [6.157, 5.276, 19.111], [7.376, 1.6, 20.647], [10.004, 6.99, 21.994], [0.572, 5.282, 22.348], [4.396, 0.183, 21.878], [8.17, 3.523, 20.625], [9.922, 3.56, 21.873], [9.697, 0.025, 24.132], [3.312, 1.792, 22.526], [9.702, 7.019, 24.136], [4.455, 7.01, 24.147], [9.655, 8.774, 26.09], [5.701, 3.52, 25.731], [8.288, 5.274, 24.624], [10.582, 7.704, 14.888], [7.172, 7.022, 24.339], [6.85, 1.771, 26.151], [6.847, 8.772, 26.148], [8.573, 8.741, 22.471], [4.333, 3.478, 21.968], [5.568, 2.054, 21.334], [1.924, 0.01, 24.328], [9.656, 5.268, 26.098], [8.395, 1.662, 22.468], [8.286, 1.775, 24.62], [3.04, 8.761, 24.626], [3.424, 6.952, 20.602], [7.601, 8.776, 20.741], [0.681, 9.007, 21.925], [9.699, 3.522, 24.135], [1.928, 7.009, 24.335], [7.172, 3.527, 24.34], [1.924, 3.51, 24.33], [0.433, 1.791, 21.927], [9.658, 1.77, 26.092], [5.703, 7.018, 25.734], [3.04, 1.762, 24.621], [0.77, -0.542, 19.264], [1.019, 1.249, 14.4], [0.489, 3.948, 20.249], [6.536, 8.414, 18.685], [2.474, 5.733, 18.559], [5.196, 8.341, 12.484], [5.167, 8.527, 13.637], [2.183, 8.684, 14.813], [3.044, 6.89, 18.264], [2.165, 1.374, 14.526], [8.964, 1.541, 15.564], [2.486, 8.009, 18.467], [9.322, 8.677, 17.501], [4.719, 3.755, 12.937], [5.733, 4.989, 21.985], [4.841, -0.326, 17.34], [0.714, 0.594, 18.98], [6.698, 7.113, 16.778], [1.92, 4.232, 13.21], [3.192, 5.426, 15.573], [2.104, 5.903, 15.81], [7.412, 5.276, 14.918], [6.558, 7.72, 17.741], [3.781, 5.762, 14.304], [0.609, 1.697, 18.696], [8.666, 1.687, 14.404], [6.916, 2.205, 16.426], [1.151, 8.16, 14.868], [5.15, 8.736, 14.777], [6.475, 2.262, 17.589], [8.34, -1.116, 15.511], [8.841, 9.017, 16.5], [7.071, 1.697, 18.608], [9.503, 1.347, 16.555], [3.749, 0.056, 17.305], [8.247, 4.771, 15.54]]}, "run_times": ["melt and quench of 2 cells with the learned potential PET-MAD, 64 runs (180 atoms): 2,877 to 6,051 s each on 4 vCPUs (AMD EPYC, Intel Xeon).", "r²SCAN relaxation, 117 runs (180 atoms): 285 to 1,718 s each on 16 vCPUs (AMD EPYC, Intel Xeon).", "HSE06 single point, 3 runs (180 atoms): 545 to 676 s each on 16 vCPUs (AMD EPYC).", "r²SCAN relaxation, 4 runs (180 atoms): 902 to 1,943 s each on 16 vCPUs (AMD EPYC, Intel Xeon)."]}